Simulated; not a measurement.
{"formula": "Sr3BiP", "space_group": "Pm-3m", "property": "relaxed structure and formation energy", "method": {"name": "r²SCAN+rVV10", "program": "our DFT code"}, "notes": ["A learned potential took the relaxation's first steps, and DFT finished it. No distortion of lower symmetry was looked for, except any that an order of spins or orbitals brings, so the crystal may be unstable against one.", "The hull is built from a list of measured and predicted phases of these elements, in the same method. Most of those were relaxed by a learned potential and then loosely by DFT, which in a few left the potential's cell as it was.", "Without spin–orbit coupling, which lowers free atoms of Tl, Pb, Bi and Po, the cohesive energy is too high.", "The relaxed crystal is itself among the listed phases, one from the Materials Project.", "Without spin–orbit coupling, the gap in r²SCAN+rVV10 of a compound of Pb, Bi or Po can be far wider than the real one, as it is in PbTe and Bi₂Te₃.", "With spin–orbit coupling a gap in r²SCAN+rVV10 is usually too narrow, so it needn't be nearer the real one than the gap without."], "caution": "Some of these results are doubtful; see the notes after them.", "structure": {"cell": {"a": 5.73}, "sites": [["Sr", "3c", 0, 0.5, 0.5], ["Bi", "1a", 0, 0, 0], ["P", "1b", 0.5, 0.5, 0.5]], "relaxed_in": "r²SCAN+rVV10", "before_relaxation": {"source": "a calculated one from the Materials Project", "space_group": "Pm-3m", "cell": {"a": 5.777}, "sites": [["Sr", "3c", 0, 0.5, 0.5], ["Bi", "1a", 0, 0, 0], ["P", "1b", 0.5, 0.5, 0.5]]}}, "values": {"formation_energy_eV_per_atom": -1.106, "energy_above_hull_meV_per_atom": 116, "cohesive_energy_eV_per_atom": 3.49, "band_gap_eV": 0.39, "gap_is_direct": true, "least_direct_gap_eV": 0.39, "density_g_per_cm3": 4.44, "volume_Å3_per_atom": 37.63, "magnetic_order": "none", "formation_energy_with_spin_orbit_eV_per_atom": -1.091, "band_gap_with_spin_orbit_eV": 0.0, "states_at_fermi_level_with_spin_orbit_per_eV_per_atom": null, "dimensions_of_bonding": 3, "is_polar": false, "nearest_neighbours_Å": {"Sr–P": 2.86, "Sr–Bi": 4.05}, "neighbours": {"Sr": "2 P at 2.86 Å (180° apart), 8 Sr at 4.05 Å and 4 Bi at 4.05 Å", "Bi": "12 Sr at 4.05 Å [cuboctahedron]", "P": "6 Sr at 2.86 Å [PSr₆ octahedron]"}, "lowest_mixture_of_other_formulas": [{"formula": "Sr5BiP2", "space_group": "I4/mcm", "share_of_atoms": 0.571, "formation_energy_eV_per_atom": -1.216, "structure_is_by_analogy": true}, {"formula": "Sr4Bi3", "space_group": "Pbam", "share_of_atoms": 0.3, "formation_energy_eV_per_atom": -1.121, "structure_is_by_analogy": true}, {"formula": "Sr5P4", "space_group": "Cmce", "share_of_atoms": 0.129, "formation_energy_eV_per_atom": -1.302, "structure_is_by_analogy": true}], "energy_above_that_mixture_meV_per_atom": 92}, "notes_on_the_results": {"notes": ["The values with spin–orbit coupling rest on a further run, with no atom moved. All the others leave it out. In our tests on six compounds, our DFT code and VASP differed by 0.01 eV per atom on average in the coupling's effect on the formation energy. Its states at the Fermi level have no value with spin–orbit coupling, since the mesh of k-points doesn't resolve so few.", "With a gap as narrow as this crystal's, r²SCAN+rVV10 can put the wrong valley lowest, as it does in Ge.", "The formation energy is relative to fcc Sr (ferromagnetic in r²SCAN+rVV10, unlike the real metal; the moments lower that metal by about 8 meV per Sr atom), rhombohedral Bi and black P (measured enthalpies usually start from red P or else from white P, which lies higher).", "The crystal lies 116 meV per atom above another structure of this formula, one built by analogy with a form of Ca₃BiP, in space group Pnma. That structure has a formation energy of −1.222 eV per atom and 36.7 Å³ per atom, and is listed with 20 atoms in its primitive cell. On its own mesh of k-points, that structure's gap is 1.1 eV in r²SCAN+rVV10.", "The Sr₄Bi₃ in the mixture lies 22 meV per atom below a measured form, which is in space group I-43d (COD 4344124).", "No moments survive from a start with parallel spins.", "The band gap is direct, at Γ.", "With spin–orbit coupling any gap is at most 0.03 eV."], "on_the_method": {"known_error": "On compounds with a large volume per atom in our tests, it missed measured formation enthalpies by 0.06 eV per atom and volumes by 1.7% on average. Its competing phases and elements may have used any of our builds. Put on one zero, their energies agreed within 0.13 meV per atom in nine of ten, but about one magnetic run in fifty ended in another state."}}, "run_times": {"relaxation_and_ground_state": ["The learned potential PET-MAD, first guess at the structure, which DFT may not use (5 atoms): 11 s on 4 vCPUs (AMD EPYC).", "Our DFT code, r²SCAN+rVV10 single point, 4 runs (5 atoms, 54 k-points): from 5 s (light settings) to 7 s (spin-polarised, light settings) on 4 vCPUs (AMD EPYC), summing to 24 s.", "Our DFT code, r²SCAN+rVV10 relaxation, 2 runs (5 atoms): 8 s (5×5×5 k-mesh, 4 steps) and 8 s (256 k-points, 2 steps) on 4 vCPUs (AMD EPYC).", "Our DFT code, r²SCAN+rVV10 single point with band energies, 2 runs (5 atoms, 128 k-points): 6 s (bands at 2 k-points) and 11 s (bands at 48 k-points) on 4 vCPUs (AMD EPYC).", "Our DFT code, r²SCAN+rVV10+SOC single point with band energies (5 atoms, 54 k-points, bands at 7 k-points): 9 s on 4 vCPUs (AMD EPYC).", "Our DFT code, r²SCAN+rVV10+SOC single point with density of states (5 atoms, 5×5×5 k-mesh, 10×10×10 k-mesh for the density of states): 17 s on 16 vCPUs (AMD EPYC).", "Together these used 9.7 vCPU-minutes."]}}